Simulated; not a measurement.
{"formula": "TlAg2ReBr8", "space_group": "P2/m", "property": "band gap", "method": {"name": "HSE06, without phonons or spin–orbit coupling", "program": "dft", "known_error": "In our one test on a magnet of a 4d or 5d metal HSE06's gap was about 2 eV wider than the measured one, and in 44 magnetic insulators of 3d metals it missed by 0.7 eV on average."}, "notes": ["Whether the gap is direct is judged in the zone of the magnetic cell, which is twice as large as the crystal's primitive cell and folds its bands.", "Spin–orbit coupling, which is left out, may change this gap.", "The remaining notes are on the crystal's structure and ground state.", "The magnetic orders were compared without spin–orbit coupling, which is strong on Re, and can change which is lowest.", "r²SCAN+rVV10 can choose the wrong magnetic order, or give one to a crystal that really has none."], "structure": {"cell": {"a": 6.01, "b": 8.36, "c": 6.808, "beta": 95.18}, "sites": [["Tl", "1a", 0, 0, 0], ["Ag", "2k", 0, 0.2287, 0.5], ["Re", "1b", 0, 0.5, 0], ["Br", "2m", 0.2859, 0, 0.6718], ["Br", "2n", 0.224, 0.5, 0.7065], ["Br", "4o", 0.2523, 0.2894, 0.16]], "relaxed_in": "r²SCAN+rVV10", "starting_structure": "a calculated one from the Alexandria database"}, "values": {"band_gap_eV": 0.58, "gap_type": "indirect, but nearly direct", "least_direct_gap_eV": 0.6, "band_gap_with_spin_orbit_eV": null}, "ground_state": {"method": "r²SCAN+rVV10", "program": "dft", "energy_above_hull_meV_per_atom": 38, "band_gap_eV": 0.15, "band_gap_with_spin_orbit_eV": 0.12, "magnetic_order": "antiferromagnetic"}, "notes_on_the_results": {"notes": ["HSE06 with spin–orbit coupling isn't set up here for magnets. The change that the coupling makes in r²SCAN+rVV10 would leave a gap of 0.55 eV, but what it does to this partly filled shell there needn't hold in HSE06.", "The remaining notes are on the crystal's structure and ground state.", "The crystal's relaxation began in space group P-1 with 12 atoms in the primitive cell, and ended within 0.03 Å of the higher symmetry of space group P2/m."]}, "run_times": {"this_property": ["HSE06 single point with band energies, 3 runs (24 atoms, 12 k-points, bands at 7 k-points, spin-polarised): 94 s to 2.2 min each on 32 vCPUs (Intel Xeon), summing to 5.9 min.", "PBEsol+U single point, 6 runs (24 atoms, 4 k-points, spin-polarised): 14 to 26 s each on 4 vCPUs (Intel Xeon), summing to 2.0 min.", "PBEsol+U search for the lowest filling of the orbitals (24 atoms, 4 k-points, spin-polarised, light settings): 21 s on 4 vCPUs (Intel Xeon).", "Together these used 3.3 vCPU-hours."]}}